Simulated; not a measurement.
{"formula": "Ti3AsSe3", "space_group": "P6_3/m", "property": "band gap", "method": {"name": "HSE06, without phonons or spin–orbit coupling", "program": "dft", "known_error": "In our tests HSE06 left no gap in two magnets that are measured to have one of about 1 eV or more."}, "notes": ["The calculation keeps the crystal's symmetry, so it could miss a gap that needs orbitals or charges to order, or atoms to pair."], "caution": "The crystal's structure or ground state is in some doubt; see the notes after the results.", "structure": {"cell": {"a": 9.952, "c": 3.592}, "sites": [["Ti", "6h", 0.491, 0.1354, 0.25], ["As", "2c", "1/3", "2/3", 0.25], ["Se", "6h", 0.3544, 0.3062, 0.25]], "relaxed_in": "r²SCAN", "starting_structure": "a guess, made by putting other elements into another crystal's structure, and relaxing or resizing it with learned potentials"}, "values": {"band_gap_eV": 0.0, "sizes_of_the_largest_moments_within_atomic_spheres_μB": {"Ti": 0.67}}, "ground_state": {"method": "r²SCAN", "program": "dft", "energy_above_hull_meV_per_atom": 0, "band_gap_eV": 0.0, "magnetic_order": "ferromagnetic", "kind_of_order_is_decided_in_this_method": false}, "notes_on_the_results": {"notes": ["Neither spin has a gap at the Fermi level in HSE06.", "The remaining notes are on the crystal's structure and ground state.", "The magnetic order is undecided, since the lowest states are too close to rank with confidence. DFT often gives a metal weak moments that the real one lacks, so this one's may not be real.", "In its magnetic order, a distortion strains the crystal by up to 0.6% and shifts atoms by up to 0.03 Å, which is averaged out in the structure that is given."]}, "run_times": {"this_property": ["HSE06 single point with band energies (14 atoms, 70 k-points, bands at 14 k-points, spin-polarised): 8.2 min on 16 vCPUs (Intel Xeon).", "HSE06 single point with band energies (14 atoms, 70 k-points, bands at 14 k-points, spin-polarised): 5.0 min on 32 vCPUs (Intel Xeon).", "PBEsol+U single point, 6 runs (14 atoms, 12 k-points, spin-polarised): 20 to 56 s each on 4 vCPUs (Intel Xeon), summing to 3.7 min.", "PBEsol+U search for the lowest filling of the orbitals (14 atoms, 12 k-points, spin-polarised, light settings): 8.7 min on 4 vCPUs (Intel Xeon).", "Together these used 5.7 vCPU-hours."]}}